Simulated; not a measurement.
{"formula": "FePd5Pt2", "space_group": "Pbam", "property": "orbital make-up of the electronic states", "method": {"name": "r²SCAN, with Löwdin's projections of the states", "program": "our DFT code", "known_error": "In our tests on 61 crystals, our DFT code and VASP agreed within 0.05 eV on a centre and 1 point on a share nine times in ten, but another choice of orbitals often changes a share by 10 to 60% of itself, and typically moves a centre by 0.1 eV, or by 0.3 for an early metal's d and 0.7 for a metal's p."}, "notes": ["Our DFT code projects the states on free atoms' orbitals, made orthogonal by Löwdin's method, and our own script averages over energy, so counts and shares are approximate.", "A shell's centre is the mean energy of the middle 80% of its filled states, over all its element's atoms, and its marks are the means around their 10% and 90% points. Its count includes its share of the bonds, so a formally empty shell has one too.", "Energies are from the Fermi level, and states are counted down to −12 eV. A shell may have gaps between its marks, so its centre is a mean and needn't be a level. Weight in a distant band can pull a mark far out, and the centre too.", "Densities of states are of both spins, and are converged to about 5%, except beside narrow peaks and in dips. Those at the Fermi level are averaged over about 0.1 eV, so beside a steep edge they take in its tail.", "The rest of the states lies in shells that aren't named, such as most elements' outer s, or in no orbital, as between the atoms. Most metals' empty p shells aren't projected on, so their neighbours' counts and shares take in part of that weight.", "These states are calculated without spin–orbit coupling, which would split Pt 5d.", "The remaining notes are on the crystal's structure and ground state.", "r²SCAN puts the magnetic metals Cr, Fe and Co too low in energy beside many of their compounds, so one that has been made can seem unstable, most of all where that element is among its competing phases.", "r²SCAN can give a metal moments that are too large, or that the real one lacks, and can choose the wrong order."], "structure": {"cell": {"a": 5.502, "b": 11.033, "c": 3.887}, "sites": [["Fe", "2a", 0, 0, 0], ["Pd", "2c", 0, 0.5, 0], ["Pd", "4g", -0.0045, 0.2449, 0], ["Pd", "4h", 0.2528, 0.8757, 0.5], ["Pt", "4h", 0.2406, 0.1205, 0.5]], "relaxed_in": "r²SCAN", "starting_structure": "a calculated one from the Alexandria database"}, "values": {"filled_shells": {"Fe 3d": {"electrons_per_atom": 6.3, "centre_eV": -4.04, "lower_mark_eV": -5.6, "upper_mark_eV": -1.3}, "Pd 4d": {"electrons_per_atom": 9.3, "centre_eV": -2.84, "lower_mark_eV": -5.1, "upper_mark_eV": -0.7}, "Pt 5d": {"electrons_per_atom": 9.0, "centre_eV": -3.09, "lower_mark_eV": -5.3, "upper_mark_eV": -0.7}}, "states_at_the_fermi_level_per_eV_per_atom": 0.86, "mean_states_per_eV_per_atom_in_ranges_from_the_fermi_level": {"−1.5 to 0 eV": 1.42, "−0.3 to 0 eV": 0.97, "0 to 0.3 eV": 0.76, "0 to 1.5 eV": 0.68}, "shares_at_the_fermi_level_percent": {"Pd 4d": 59, "Pt 5d": 26, "Fe 3d": 5, "the rest": 10}, "states_at_the_fermi_level_per_eV_per_atom_of_its_element": {"Fe 3d": 0.37, "Pd 4d": 0.81, "Pt 5d": 0.89}}, "ground_state": {"method": "r²SCAN", "program": "our DFT code", "energy_above_hull_meV_per_atom": 8, "magnetic_order": "ferromagnetic"}, "notes_on_the_results": {"notes": ["Within 1.5 eV of the Fermi level the density of states, per eV and atom and averaged over about 0.1 eV, is highest (1.75) at −1.45 eV. Within 1.5 eV of the Fermi level it is lowest (0.30) at the upper end of that range."]}, "run_times": {"this_property": ["Our DFT code, r²SCAN single point with density of states (16 atoms, 252 k-points, 1,224-point k-mesh for the density of states, spin-polarised): 3.9 min on 16 vCPUs (Intel Xeon)."]}}